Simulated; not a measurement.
{"formula": "Mn5Ru6Si", "space_group": "Immm", "property": "relaxed structure and formation energy", "method": {"name": "r²SCAN", "program": "dft", "known_error": "On magnetic metals in our tests, it missed measured formation enthalpies by 0.08 eV per atom and volumes by 2% on average. Its competing phases and elements may have used any of our builds. Put on one zero, their energies agreed within 0.13 meV per atom in nine of ten, but about one magnetic run in fifty ended in another state."}, "notes": ["A learned potential took the relaxation's first steps, and DFT finished it. No distortion of lower symmetry was looked for, except any that an order of spins or orbitals brings, so the crystal may be unstable against one.", "The hull is built from a list of measured and predicted phases of these elements, in the same method. Most of those were relaxed by a learned potential and then loosely by DFT, which in a few left the potential's cell as it was.", "In our tests the cohesive energies of 22 transition metals missed by 0.4 eV per atom on average, and a compound carries its elements' errors in proportion.", "The states at the Fermi level are averaged over about 0.1 eV.", "A label such as Mn1 counts that element's sites, in the structure's order.", "The formation energy is relative to antiferromagnetic δ-Mn (lower in r²SCAN than its usual form), hcp Ru and diamond Si.", "Our list of phases has no other structure of this formula, so none was compared.", "r²SCAN can give a metal moments that are too large, or that the real one lacks, and can choose the wrong order.", "r²SCAN's large moments on Mn made several metals' volumes over 5% too large in our tests."], "caution": "Some of these results are doubtful; see the notes after them.", "values": {"formation_energy_eV_per_atom": -0.267, "energy_above_hull_meV_per_atom": 4, "cohesive_energy_eV_per_atom": 5.15, "band_gap_eV": 0.0, "states_at_fermi_level_per_eV_per_atom": 0.58, "unenhanced_sommerfeld_coefficient_mJ_per_K2_per_mol_of_atoms": 1.38, "density_g_per_cm3": 9.54, "volume_Å3_per_atom": 13.19, "magnetic_order": "antiferromagnetic", "kind_of_order_is_decided_in_this_method": false, "net_moment_μB_per_formula_unit": 0.0, "dimensions_of_bonding": 3, "is_polar": false, "nearest_neighbours_Å": {"Ru–Si": 2.5, "Mn–Ru": 2.54}, "neighbours": {"Mn1": "8 Ru (4 at 2.59 and 4 at 2.66 Å) and 4 Mn at 2.89 Å", "Mn2": "8 Ru (4 at 2.54, 2 at 2.57 and 2 at 2.59 Å), 4 Mn (2 at 2.91 and 2 at 3.06 Å) and 2 Si at 3.02 Å", "Mn3": "8 Ru (2 at 2.60 and 6 at 2.62 Å) and 6 Mn (2 at 2.89, 2 at 2.91 and 2 at 3.06 Å)", "Ru1": "2 Si at 2.51 Å, 6 Mn (2 at 2.59, 2 at 2.60 and 2 at 2.66 Å) and 5 Ru (1 at 2.80 and 4 at 2.91 Å)", "Ru2": "1 Si at 2.50 Å, 7 Mn at 2.54 to 2.62 Å and 6 Ru (3 at 2.91, 2 at 3.00 and 1 at 3.20 Å)", "Si": "8 Ru (4 at 2.50 and 4 at 2.51 Å) [cube]"}, "lowest_mixture_of_other_formulas": [{"formula": "MnRu", "space_group": "Pm-3m", "share_of_atoms": 0.667, "formation_energy_eV_per_atom": -0.122, "structure_is_by_analogy": true}, {"formula": "Ru2MnSi", "space_group": "Fm-3m", "share_of_atoms": 0.333, "formation_energy_eV_per_atom": -0.57, "structure_is_from": "the Materials Project"}], "energy_above_that_mixture_meV_per_atom": 4}, "structure": {"cell": {"a": 4.159, "b": 6.112, "c": 12.45}, "sites": [["Mn", "2a", 0, 0, 0], ["Mn", "4i", 0, 0, 0.3246], ["Mn", "4j", 0.5, 0, 0.1615], ["Ru", "4h", 0, 0.229, 0.5], ["Ru", "8l", 0, 0.2617, 0.1633], ["Si", "2d", 0.5, 0, 0.5]], "relaxed_in": "r²SCAN", "before_relaxation": {"source": "a calculated one from the Alexandria database", "space_group": "Immm", "cell": {"a": 4.226, "b": 5.972, "c": 12.666}, "sites": [["Mn", "2a", 0, 0, 0], ["Mn", "4i", 0, 0, 0.3298], ["Mn", "4j", 0.5, 0, 0.1657], ["Ru", "4h", 0, 0.2429, 0.5], ["Ru", "8l", 0, 0.2539, 0.1642], ["Si", "2d", 0.5, 0, 0.5]]}}, "notes_on_the_results": {"notes": ["The magnetic order is undecided, since the lowest states are too close to rank with confidence.", "Against the structure on which the magnetic orders were first compared, the lowest one's relaxation strains the crystal by up to 2.6% and shifts atoms by up to 0.07 Å."]}, "run_times": {"relaxation_and_ground_state": ["The learned potential PET-OMat, first guess at the structure, which DFT may not use (12 atoms): 8 s on 4 vCPUs (AMD EPYC).", "r²SCAN single point (12 atoms, 64 k-points, spin-polarised): 32 s on 4 vCPUs (AMD EPYC).", "r²SCAN single point (12 atoms, 320 k-points, spin-polarised, light settings): 27 s on 16 vCPUs (AMD EPYC).", "r²SCAN relaxation, 4 runs (spin-polarised): from 13 s (12 atoms, 243 k-points, 5 steps) to 44 s (24 atoms, 150 k-points, 6 steps) on 16 vCPUs (AMD EPYC), summing to 2.0 min.", "r²SCAN single point, 28 runs (spin-polarised): from 9 s (12 atoms, 320 k-points, light settings) to 64 s (24 atoms, 216 k-points, light settings) on 16 vCPUs, summing to 11 min.", "r²SCAN single point with band energies (24 atoms, 270 k-points, bands at 130 k-points, spin-polarised): 58 s on 16 vCPUs (AMD EPYC).", "Together these used 4.0 vCPU-hours."]}}